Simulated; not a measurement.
{"property": "adsorption energy", "adsorbate": "HF", "adsorbate_name": "hydrogen fluoride", "adsorbate_formula": "HF", "surface": "Pt(111), with a quarter layer of O in fcc hollows (2×2)", "series": ["Adsorption of the hydrides of C, N, O and F on Pt(111), with a quarter layer of O in fcc hollows (2×2), changing the element", "Adsorption of the hydrogen halides on Pt(111), with a quarter layer of O in fcc hollows (2×2), changing the halogen", "Adsorption of HF on metals with adsorbed O, changing the metal, with its usual cover of O"], "definition": "The energy of the slab with one adsorbate, less those of the relaxed clean slab and the free adsorbate, so that a negative one means binding. It has no zero-point, thermal or spin–orbit term.", "method": "Plane-wave PAW DFT, with a dipole correction and Gaussian smearing of 0.2 eV, extrapolated to none. r²SCAN+rVV10 relaxed the slabs at a cutoff of 570 eV with a shifted 2×2 mesh, and their energies are single points with a Γ-centred 3×3 mesh. rev-vdW-DF2 and vdW-DF2 each relaxed the lowest structure and its references again, with no search of its own (so a looser form may be lower in it) and with the slab scaled to its own lattice, at 510 eV (570 for vdW-DF2). The free adsorbate is in a box, at Γ with 0.01 eV of smearing. The DFT code's cutoffs are the middle of a smooth edge, and its single points have its search for lower electronic states. The slab's runs have no spin.", "slab": "The slab was cut from the bulk crystal, with 4 atomic layers. The lowest 2 are held at the bulk's places. Its cell has 64 Pt and 4 O, and one adsorbate on one side, which is 0.94 per nm².", "search": "The learned potential PET-MAD with D3 and another learned potential proposed poses from 208 starts and 24 further moves. DFT took a few steps in 10 trials, and went on to relax 5. The search was for the whole molecule, and didn't look for its reactions, whose products may lie much lower. Starts were put in contact, so a barrier may lie between the gas and a structure here.", "known_errors": "This sort of face wasn't checked against measurements. On others r²SCAN+rVV10 mostly bound small adsorbates too strongly, with mean errors of 23% for atoms, radicals and CO on bare metals, 31% for other molecules there and 41% on bare conducting compounds. Against the RPA on its own structures, on Cu, Ru, Mo and TiN, r²SCAN+rVV10 bound molecules more strongly by 0.42 eV on average (44%, in 38 cases), and atoms and radicals by 0.45 eV (12%, in 17). rev-vdW-DF2 did so by 21% and 13%. In 70 random cases, two searches that were at least as thorough as this one differed by over 0.05 eV in five (by up to 1.2 eV, or about 50%), and in a sixth only one of them found a minimum with the molecule whole. So a lower structure is missed in a few per cent or more. In 25 cases, 1.3 to 2 times the area moved the energy by 0.02 eV on average (1%), and 0.19 at most. On ten metallic faces two more held layers moved CO's and O's energies by 0.06 eV on average (2%), and by 0.13 at most.", "adsorption_energy_eV": {"r²SCAN+rVV10": -0.32, "rev-vdW-DF2": -0.23, "vdW-DF2": -0.26}, "agreement": "The 3 functionals agree on the sign. They span 0.09 eV, or 28% of r²SCAN+rVV10's value.", "in_r²SCAN+rVV10": {"geometry": {"about": "A bond here is a distance within 0.4 Å of the sum of two covalent radii, or 0.3 Å with H.", "binding": "No atom of it is within bonding distance of the surface. It donates 1 hydrogen bond.", "hydrogen_bonds_ang": [{"adsorbate F–H···O": 1.88}], "height_of_its_lowest_F_over_the_outermost_O_ang": 1.5, "its_most_changed_bonds_free_and_adsorbed_ang": {"F–H": [[0.921, 0.936]]}, "largest_move_in_the_slab_but_for_H_ang": {"O": 0.04}, "shortest_distance_to_its_periodic_images_ang": 10.33}, "parts_of_the_energy_eV": {"straining_the_slab": 0.02, "straining_the_adsorbate": 0.01, "joining_the_two_in_those_shapes": -0.35}, "rVV10's_term_within_the_whole_eV": -0.1, "bader_charges_e": {"net_on_the_adsorbate's_atoms": -0.01, "at_its_closest_bonds_before_and_after": {"adsorbate H": [0.72, 0.73], "surface O (which had bonds to 3 Pt)": [-0.74, -0.81]}}, "dipole_of_the_free_adsorbate_debye": 1.79, "work_function_clean_and_covered_eV": [5.89, 6.02], "d_band_centre_of_the_clean_site_from_the_fermi_level_eV": {"Pt": -2.42}, "vibrations": {"about": "Harmonic and unscaled. The slab is fixed. Modes against the surface are rough, and those under 100 cm⁻¹ aren't listed.", "free_per_cm": [4092], "adsorbed_per_cm": [3762, 565, 466, 126], "change_of_zero_point_energy_on_adsorption_eV": 0.06}, "other_relaxed_structures": [{"binding": "It is split into F (bonded to the surface's Pt) and H (bonded to the surface's O). Within the adsorbate 1 F–H bond opened. Within the slab 1 Pt–O bond opened.", "energy_from_the_same_zero_eV": -0.08}], "structure": {"about": "In Å, from the slab's nearest atom, with z along the outward normal.", "cell_ang": [[11.102, 0.0, 0.0], [-5.551, 9.615, 0.0], [0.0, 0.0, 25.0]], "adsorbate": ["F -0.02 2.31 1.49", "H -0.01 1.40 1.25"], "nearest_atoms_of_the_slab": ["O 0.00 0.00 0.00", "Pt 0.01 3.17 -1.27", "Pt 1.45 0.80 -1.18", "Pt -1.45 0.80 -1.19", "Pt -2.78 3.12 -1.14", "Pt 0.00 -1.69 -1.14", "Pt 2.78 3.11 -1.14", "O -2.77 4.77 -0.01", "O 2.78 4.77 -0.01", "Pt -1.33 5.61 -1.14"]}}, "as_the_other_functionals_relaxed_it": {"rev-vdW-DF2": {"lattice_longer_by_percent": 0.7, "distance_from_its_H_to_Pt_ang": 2.98}, "vdW-DF2": {"lattice_longer_by_percent": 4.9, "distance_from_its_H_to_Pt_ang": 3.32}}, "orbital_levels_from_the_vacuum_eV": {"about": "An empty level within 1.2 eV of the vacuum is left out.", "r²SCAN+rVV10": {"free_adsorbate": {"highest_filled": -10.07}}}, "runs_below": "They are those on the slab with its adsorbate, and any that ran out of memory. The references' had like inputs, and are left out with their warnings. The first steps were stopped after six on purpose, which the DFT code can call a failure.", "run_times": ["relaxations with a learned potential, and not DFT (70 atoms): 15 s on one shared H100.", "search for poses with the learned potential PET-MAD-S 1.6.0 and D3 (70 atoms): 858 s on 16 vCPUs (AMD EPYC).", "r²SCAN+rVV10 first steps from several poses in the DFT code, 3 runs (70 atoms): 490 to 1,057 s each on 8 vCPUs (AMD EPYC).", "r²SCAN+rVV10 relaxation, 4 runs (70 atoms): 242 to 349 s each on 8 vCPUs (AMD EPYC).", "r²SCAN+rVV10 forces at displaced structures, for vibrations, in the DFT code (70 atoms): 1,065 s on 8 vCPUs (AMD EPYC).", "r²SCAN+rVV10 single point, 2 runs (70 atoms): 528 to 606 s each on 8 vCPUs (AMD EPYC).", "rev-vdW-DF2 relaxation (70 atoms): 207 s on 8 vCPUs (AMD EPYC).", "rev-vdW-DF2 single point (70 atoms): 183 s on 8 vCPUs (AMD EPYC).", "vdW-DF2 relaxation (70 atoms): 632 s on 8 vCPUs (AMD EPYC).", "vdW-DF2 single point (70 atoms): 165 s on 8 vCPUs (AMD EPYC)."]}